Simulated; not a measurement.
{"formula": "Pb3SnTe4", "space_group": "P4/mmm", "property": "vacancy", "of": {"defect": "Pb vacancy", "site": ["Pb", "2h", 0.5, 0.5, 0.2508], "charge": 0}, "method": {"name": "r²SCAN+rVV10 supercell, relaxed in a fixed cell", "program": "dft", "known_error": "In 25 pure metals the vacancy's energy was 0.3 eV from the measured one on average and up to 1.1 eV off, and five vacancies other than O's in compounds with a gap were 0.2 to 1.1 eV too low; no alloy or metallic compound was checked, and of magnetic compounds only two oxides, whose O vacancies were 0.3 and 0.9 eV too high."}, "notes": ["It is in a supercell of 64 atoms that repeats every 12.9 Å.", "In the compound the chemical potential of Pb is at most its element's, and wherever it is lower, the vacancy costs less by as much.", "This functional tends to spread holes that may really be localised, with a distortion and a deep level, and no starting structure was made to localise a single one.", "Only the neutral defect was calculated, though in a crystal with a gap a charged one may cost less.", "An element's sites are numbered in the order in which the structure lists them.", "The values leave out spin–orbit coupling.", "The remaining notes are on the crystal's structure and ground state.", "Without spin–orbit coupling, the gap in r²SCAN+rVV10 of a compound of Pb, Bi or Po can be far wider than the real one, as it is in PbTe and Bi₂Te₃.", "With spin–orbit coupling a gap in r²SCAN+rVV10 is usually too narrow, so it needn't be nearer the real one than the gap without."], "caution": "Some of these results are doubtful; see the notes after them.", "values": {"formation_energy_with_its_atom_put_in_its_element_eV": 0.99, "the_same_with_no_atom_moved_eV": 1.25, "element_as": "fcc Pb (space group Fm-3m)", "change_of_net_moment_muB": 0.0}, "structure": {"cell": {"a": 4.563, "c": 12.904}, "sites": [["Pb", "1a", 0, 0, 0], ["Pb", "2h", 0.5, 0.5, 0.2508], ["Sn", "1b", 0, 0, 0.5], ["Te", "1c", 0.5, 0.5, 0], ["Te", "1d", 0.5, 0.5, 0.5], ["Te", "2g", 0, 0, 0.2534]], "relaxed_in": "r²SCAN+rVV10", "starting_structure": "a calculated one from the Materials Project"}, "ground_state": {"method": "r²SCAN+rVV10", "program": "dft", "energy_above_hull_meV_per_atom": 5, "magnetic_order": "none"}, "notes_on_the_results": {"notes": ["Of the sites that DFT relaxed, the cheapest is Pb2.", "Relaxing moves the nearest atoms: 6 Te by 0.04 Å inwards on average.", "The crystal's gap in r²SCAN+rVV10 is 0.51 eV, and the vacancy leaves 2.0 holes in the valence band or near it. Electrons or holes crowd the band of so small a cell, and an estimate of that, 0.68 eV, has been taken off the energy. Even so, the vacancy's energy can lie 0.5 eV from a lone one's.", "One Te lies 9.7 Å away, about as far as the supercell reaches, yet its bond to one Pb, which is 6.4 Å from the defect, goes from 3.27 to 3.42 Å. So the distortion may be that of the defect and its copies together, and a lone one's may differ. A learned potential (PET-OMat) gave DFT its first guesses, and found no other low minimum by pushing the atoms around this vacancy. Five further starting structures for DFT had a new bond between two of the vacancy's anions. Those gave no clearly lower form. Also relaxed: Pb1, 0.03 eV higher (its largest move is Sn's 0.14 Å)."]}, "run_times": {"this_property": ["The learned potential PET-OMat, relaxations of a supercell with a vacancy (63 atoms, 2 defect positions): 31 s on 16 vCPUs (Intel Xeon).", "r²SCAN+rVV10 relaxation in a fixed cell, 8 runs (9 k-points): from 38 s (63 atoms, 4 steps) to 5.6 min (63 atoms, 11 steps) on 16 vCPUs, summing to 19 min.", "r²SCAN+rVV10 single point, 19 runs: from 37 s (63 atoms, 16 k-points) to 2.0 min (63 atoms, 9 k-points, spin-polarised) on 16 vCPUs (AMD EPYC), summing to 26 min.", "r²SCAN+rVV10 single point (8 atoms, 72 k-points): 5 s on 4 vCPUs (Intel Xeon 6975P-C).", "Together these used 12 vCPU-hours.", "Its runs, timed or not, include those on the perfect crystal, but not any shared ones behind its element's energy."]}}